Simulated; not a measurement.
{"formula": "SrMnSeO6", "space_group": "P312", "property": "infrared spectrum", "method": {"name": "r²SCAN+U (U = 1.7 eV on Mn), from the harmonic vibrations at Γ and the Born charges, with those charges from Berry phases, and with the electronic permittivity in HSE06", "program": "dft", "known_error": "In our tests of r²SCAN on 200 measured infrared and Raman lines of 41 crystals, half of the frequencies were within 1.6% and nine in ten within 7%, soft ones worst, but no intensity was compared with a measurement; none of those tests was on a magnet."}, "notes": ["In our tests HSE06's electronic permittivity was 5% below the measured one in MnO, and 7 to 25% below PBEsol+U's in four oxides.", "By symmetry, the optical modes are 3A1, seen in Raman spectra alone; 5A2, seen in infrared spectra alone; and 8E, seen in both Raman and infrared spectra.", "Only a few kinds of bond are examined in naming a mode's motion, so it may also stretch others.", "The magnetic order has less symmetry than the atoms, and the modes are averaged over its domains, so any splitting that it causes is left out.", "The lines are at their harmonic, transverse frequencies. Stability away from Γ wasn't calculated. Intensities are areas, averaged over directions and for a mole of the formula as it's written. A relative one has the largest as 100, and is null where symmetry forbids the line. Brackets give the direction of the field that is absorbed. Only the main shares of the kinetic energy are given.", "The remaining notes are on the crystal's structure and ground state.", "In our tests on oxides, the gap in r²SCAN with a U missed measured ones by 0.5 eV on average, and was about as often too wide as too narrow.", "r²SCAN+U can choose the wrong magnetic order, or give one to a crystal that really has none."], "structure": {"cell": {"a": 4.91, "c": 5.411}, "sites": [["Sr", "1a", 0, 0, 0], ["Mn", "1d", "1/3", "2/3", 0.5], ["Se", "1f", "2/3", "1/3", 0.5], ["O", "6l", 0.3873, 0.0145, 0.6902]], "relaxed_in": "r²SCAN+U (U = 1.7 eV on Mn)", "starting_structure": "a calculated one, made by putting other elements into a structure from the Materials Project or the Crystallography Open Database and relaxing it with the learned potential PET-OMat"}, "values": {"infrared_active_lines": 13, "strongest_line_cm-1": 495, "its_intensity_km_per_mol": 3007, "total_intensity_km_per_mol": 6337, "highest_polar_longitudinal_frequency_cm-1": 746, "lines": [{"frequency_cm-1": 129, "symmetry": "E (⊥ c)", "relative_intensity": 6, "raman_active": true, "kinetic_energy": "Sr 72%"}, {"frequency_cm-1": 158, "symmetry": "A2 (∥ c)", "relative_intensity": 5, "raman_active": false, "kinetic_energy": "Sr 60%, O 33%"}, {"frequency_cm-1": 243, "symmetry": "A2 (∥ c)", "relative_intensity": 0, "raman_active": false, "kinetic_energy": "Mn 55%, Se 38%"}, {"frequency_cm-1": 252, "symmetry": "E (⊥ c)", "relative_intensity": 0, "raman_active": true, "kinetic_energy": "O 99%"}, {"frequency_cm-1": 292, "symmetry": "A2 (∥ c)", "relative_intensity": 1, "raman_active": false, "kinetic_energy": "O 74%"}, {"frequency_cm-1": 353, "symmetry": "A1", "relative_intensity": null, "raman_active": true, "kinetic_energy": "O 100%"}, {"frequency_cm-1": 369, "symmetry": "E (⊥ c)", "relative_intensity": 37, "raman_active": true, "kinetic_energy": "O 80%"}, {"frequency_cm-1": 429, "symmetry": "E (⊥ c)", "relative_intensity": 9, "raman_active": true, "kinetic_energy": "Se 50%, Mn 41%"}, {"frequency_cm-1": 495, "symmetry": "E (⊥ c)", "relative_intensity": 100, "raman_active": true, "kinetic_energy": "O 81%, Mn 17%", "motion": "stretches Mn–O"}, {"frequency_cm-1": 535, "symmetry": "E (⊥ c)", "relative_intensity": 21, "raman_active": true, "kinetic_energy": "O 95%", "motion": "stretches Se–O and Mn–O"}, {"frequency_cm-1": 576, "symmetry": "E (⊥ c)", "relative_intensity": 6, "raman_active": true, "kinetic_energy": "O 96%"}, {"frequency_cm-1": 584, "symmetry": "A2 (∥ c)", "relative_intensity": 3, "raman_active": false, "kinetic_energy": "O 94%", "motion": "stretches Se–O"}, {"frequency_cm-1": 652, "symmetry": "A1", "relative_intensity": null, "raman_active": true, "kinetic_energy": "O 100%", "motion": "stretches Mn–O and Se–O"}, {"frequency_cm-1": 670, "symmetry": "A2 (∥ c)", "relative_intensity": 21, "raman_active": false, "kinetic_energy": "O 63%, Mn 24%", "motion": "stretches Mn–O"}, {"frequency_cm-1": 707, "symmetry": "E (⊥ c)", "relative_intensity": 0, "raman_active": true, "kinetic_energy": "O 96%", "motion": "stretches Se–O"}, {"frequency_cm-1": 714, "symmetry": "A1", "relative_intensity": null, "raman_active": true, "kinetic_energy": "O 100%"}]}, "ground_state": {"method": "r²SCAN+U", "program": "dft", "energy_above_hull_meV_per_atom": 81, "magnetic_order": "antiferromagnetic"}, "notes_on_the_results": {"notes": ["The Born charges, as means over directions and each element's atoms, are 2.79 for Sr, 3.48 for Mn, 4.74 for Se and −1.83 for O. A line's dipole needn't follow from the mean Born charges, since their principal values run from 2.40 to 3.56 for Sr, from 1.81 to 4.31 for Mn, from 2.30 to 5.96 for Se and from −2.86 to −0.93 for O."]}, "run_times": {"this_property": ["r²SCAN+U finite-difference Γ-point phonons with their ground state (18 atoms, 72 k-points, spin-polarised): 8.4 min on 16 vCPUs (AMD EPYC).", "r²SCAN+U single point with Berry-phase polarisation, 28 runs (18 atoms, 144 k-points, spin-polarised): 18 to 36 s each on 16 vCPUs (AMD EPYC), summing to 13 min.", "HSE06 single point (18 atoms, 18 k-points, spin-polarised): 35 s on 16 vCPUs (AMD EPYC).", "HSE06 DFPT permittivity and Born charges with their ground state (18 atoms, 18 k-points, further k-points of its own for the field's response, spin-polarised): 4.4 min on 16 vCPUs (AMD EPYC).", "Together these used 7.0 vCPU-hours."]}}